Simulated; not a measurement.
{"material": "amorphous SiO₂/largely crystalline HfO₂ with an oxide layer of 50% Tm and 50% Zr", "family": "dipole layers between amorphous silica and largely crystalline hafnia", "design": {"dopant": "Tm", "codopant": "Zr", "share": 50}, "added_cations_1e14_per_cm2": {"Tm": 3.63, "Zr": 3.63}, "method": "Learned potentials made this structure. NEP89 quenched the two films, and PET-MAD relaxed them, and then, with every mass set to 25 u, melted the middle of the stack at 5000 K, held it at 3200 K for 4.5 ps, cooled it to 1400 K in 9 ps and then to 100 K, and relaxed it. r²SCAN in our DFT code at 500 eV (PAW, Γ point, dipole correction) then relaxed it for up to 12 steps, towards 0.12 eV/Å. Atoms tagged 0 stayed where the potentials put them, and those tagged 2 moved as one body. The undoped stacks' and crystalline oxides' values were calculated beforehand in our DFT code, with the same PAW files. A threshold shift is the vacuum step of a blank, which is the same stack with a layer of HfO₂, less this stack's. The learned potential is poor for open 4f shells, so it melted Lu in place of Tm, and only the DFT relaxation tells the two apart. There Tm is trivalent, with its 4f electrons held in the core, so their levels are left out of the gap.", "check_against_measurements": "This method missed its check: for six elements, differences between mean shifts were 0.32 V off, where 0.25 was allowed and predicting no change gives 0.44. That supports a large change's direction, and not its size. The other quantities are unchecked. No measured shift was compared for Tm. No measured shift was compared for Zr.", "limits": "There is no silicon channel, gate metal or fixed charge, and the layer was put at the interface by hand. The potentials have no explicit long-range electrostatics. PET-MAD's energies favour large dipoles more than r²SCAN's do, so it probably exaggerates differences between layers. The slab's free faces can set its gap. The melt's height is fixed by an assumed volume for each oxide, which the added thickness mostly repeats.", "note": "This is one small glass. Its step scatters from glass to glass by 0.6 to 1.2 V, depending on the layer, so only the mean of many is a prediction. A state's shares are as our DFT code divides it among the atoms, and another division would give other shares.", "caution": "Some of these results are doubtful; see the notes after them.", "zero_of_the_shifts": "The blank only adds HfO₂ to HfO₂, which should shift nothing, yet its vacuum step lies 0.26 ± 0.05 V from that of the stack with no layer, for an unknown cause. So the zero of these shifts is unsure by about that much, and those from the blank were mostly more negative than the measured ones. This layer's mean shift is negative from the blank and positive from the stack with no layer, so the calculation doesn't show which way it moves a threshold.", "threshold_shift_of_all_cells_V": {"mean": -0.135, "standard_error": 0.071, "cells": 128, "mean_from_the_stack_with_no_layer": 0.13}, "r2SCAN": {"vacuum_step_hafnia_less_silica_eV": -2.263, "slab_gap_eV": 4.006, "highest_filled_state_shares": {"Si": 0.02, "O": 0.95, "Hf": 0.01, "Tm": 0.01, "Zr": 0.01}, "lowest_empty_state_shares": {"Si": 0.0, "O": 0.41, "Hf": 0.58, "Tm": 0.0, "Zr": 0.01}, "threshold_shift_V": 0.288, "largest_force_left_eV_per_angstrom": 0.116, "dopants": {"Tm": {"effective_coordination_number": 4.83, "oxygen_bond_angstrom": 2.2, "share_of_its_oxygens_on_Si": 0.42, "share_of_its_oxygens_on_Hf": 0.53}, "Zr": {"effective_coordination_number": 5.37, "oxygen_bond_angstrom": 2.102, "share_of_its_oxygens_on_Si": 0.41, "share_of_its_oxygens_on_Hf": 0.53}}, "Si_O_Si_bridges": 41, "oxygens_on_one_Si": 14, "O_O_bonds": 0}, "structure_from_the_learned_potentials": {"cell_angstrom": [10.5, 10.5, 29.0], "elements": "Si Si O O O Si O Si Si O O Si O O Si O O O O O O Si O O Si Si Si Si O O O Si O O O O Si O Si O O O O O Si O O O Si O O Si O Si O O Si O O O Si O Si O O O O O Si O Si O O O O Hf O Hf O Hf O O Hf O Hf Hf O O Hf O O O Hf O Hf O Hf O O O Hf O Hf O Hf Hf O Hf O O O O O O O O O O O O Hf O O O O Hf Hf O O Hf O O O Hf Hf Hf O Hf O O Hf O O O O Tm O O O O Zr O O O Zr Zr Tm O Tm O O O O Tm Zr O", "tags": "0110110001000111101101101011110110011101111111001001001110100000110001002121111122221222211212122111112211122121112121212212121212222122211122111111111111111111111111", "positions_angstrom": [[5.265, 9.789, 6.136], [7.369, 5.936, 9.214], [9.851, 6.76, 13.488], [4.364, 3.748, 6.54], [8.439, 5.376, 10.311], [3.859, 0.266, 15.702], [2.082, 4.79, 7.191], [4.171, 7.804, 8.149], [0.012, 1.104, 6.862], [5.053, 9.676, 10.942], [4.382, 6.175, 7.868], [0.307, 8.926, 5.871], [2.952, 1.602, 7.346], [0.325, 9.212, 13.676], [9.475, 9.444, 10.849], [8.987, 0.477, 10.682], [8.501, 2.146, 12.742], [5.263, 8.869, 7.513], [9.718, 3.046, 10.69], [0.572, 9.309, 11.097], [6.665, 4.502, 8.661], [5.181, 7.976, 10.803], [1.803, 2.926, 9.085], [0.81, 10.486, 5.974], [1.449, 9.033, 12.424], [8.231, 9.89, 6.108], [9.234, 5.632, 14.53], [9.388, 8.369, 13.531], [5.406, 0.389, 16.382], [2.711, 10.026, 12.248], [0.596, 0.721, 8.361], [8.585, 1.994, 11.125], [3.97, 9.528, 14.684], [3.448, 6.298, 5.5], [4.139, 8.991, 5.21], [8.718, 8.818, 12.139], [3.748, 0.166, 11.149], [7.208, 2.396, 10.361], [2.056, 1.378, 8.679], [3.157, 3.987, 12.814], [9.2, 8.411, 9.658], [4.965, 7.395, 12.266], [7.245, 0.53, 14.578], [5.414, 3.205, 13.512], [9.869, 4.588, 10.184], [4.201, 1.586, 11.792], [1.498, 8.148, 5.08], [10.365, 4.466, 8.667], [9.166, 2.726, 14.121], [6.758, 9.815, 5.449], [2.825, 8.132, 7.29], [6.073, 3.282, 9.604], [8.307, 6.558, 7.96], [2.994, 7.885, 5.683], [3.943, 7.859, 9.728], [2.898, 0.516, 9.78], [4.449, 3.142, 12.17], [8.932, 0.849, 6.499], [0.49, 5.368, 10.971], [9.318, 9.075, 5.182], [3.603, 5.219, 6.76], [0.397, 2.699, 6.752], [4.455, 2.186, 7.147], [5.073, 0.924, 6.31], [5.082, 3.814, 10.814], [3.892, 2.167, 18.266], [5.297, 2.321, 8.546], [10.45, 8.149, 7.289], [1.056, 3.74, 7.861], [6.397, 7.107, 9.935], [9.045, 8.014, 8.119], [8.076, 9.159, 7.541], [2.167, 5.772, 23.86], [5.749, 9.898, 20.249], [9.163, 5.772, 23.857], [5.595, 3.363, 18.524], [7.634, 7.471, 18.213], [3.888, 5.951, 19.887], [9.188, 1.961, 19.931], [9.225, 8.746, 18.524], [9.156, 2.962, 23.916], [2.162, 0.521, 23.866], [0.414, 1.813, 23.494], [0.418, 0.56, 21.911], [7.397, 0.898, 19.77], [9.17, 9.651, 22.397], [9.168, 0.523, 23.868], [0.413, 3.286, 22.108], [3.915, 7.062, 23.493], [8.26, 8.407, 14.645], [2.32, 7.199, 19.633], [5.664, 8.212, 23.92], [7.488, 6.082, 19.756], [5.66, 0.521, 23.853], [2.122, 8.777, 18.237], [7.423, 0.554, 21.91], [2.166, 4.399, 22.389], [9.11, 4.731, 20.106], [2.138, 1.945, 20.022], [9.227, 7.247, 20.095], [7.333, 9.639, 15.89], [7.157, 4.929, 18.042], [9.16, 4.397, 22.391], [7.401, 5.808, 21.91], [0.415, 6.147, 19.798], [3.895, 0.719, 19.794], [4.772, 5.827, 15.091], [5.658, 4.402, 22.393], [2.167, 2.964, 23.917], [9.215, 9.803, 16.62], [2.165, 8.214, 23.918], [10.356, 1.871, 14.742], [0.597, 4.822, 18.261], [5.627, 1.91, 20.044], [7.419, 8.532, 22.108], [9.14, 9.939, 20.19], [5.66, 5.77, 23.871], [0.468, 2.155, 17.983], [3.903, 0.552, 21.905], [0.322, 7.461, 18.105], [5.666, 9.643, 22.389], [5.658, 2.962, 23.917], [2.159, 4.658, 20.27], [3.916, 8.528, 22.1], [0.493, 10.015, 18.32], [3.91, 1.812, 23.486], [2.219, 3.374, 18.523], [3.912, 3.276, 22.092], [3.91, 4.779, 18.326], [7.414, 7.061, 23.494], [0.418, 8.532, 22.098], [0.419, 5.809, 21.906], [7.408, 3.282, 22.098], [0.428, 0.871, 19.83], [0.418, 7.066, 23.488], [2.167, 9.65, 22.391], [3.919, 5.805, 21.909], [5.799, 8.727, 18.468], [3.986, 9.576, 18.456], [5.526, 7.132, 19.632], [7.41, 1.815, 23.489], [9.17, 8.212, 23.92], [2.26, 5.683, 14.699], [5.722, 4.642, 20.239], [5.94, 8.007, 16.46], [0.406, 0.657, 16.32], [3.857, 1.821, 15.078], [2.068, 7.552, 12.701], [7.313, 2.283, 18.186], [2.595, 7.503, 16.765], [1.405, 5.9, 16.553], [2.451, 0.014, 16.561], [2.16, 9.921, 20.235], [5.475, 3.728, 16.342], [6.157, 2.091, 15.09], [3.677, 4.04, 14.98], [9.138, 3.429, 18.361], [8.004, 3.009, 15.229], [3.875, 7.572, 14.061], [9.766, 4.279, 13.753], [10.027, 5.797, 15.912], [7.66, 5.744, 14.842], [7.332, 10.012, 18.194], [1.365, 5.509, 12.737], [6.371, 5.913, 16.269], [2.295, 3.934, 16.484]]}, "structure_after_r2SCAN": {"cell_angstrom": [10.5, 10.5, 29.0], "elements": "Si Si O O O Si O Si Si O O Si O O Si O O O O O O Si O O Si Si Si Si O O O Si O O O O Si O Si O O O O O Si O O O Si O O Si O Si O O Si O O O Si O Si O O O O O Si O Si O O O O Hf O Hf O Hf O O Hf O Hf Hf O O Hf O O O Hf O Hf O Hf O O O Hf O Hf O Hf Hf O Hf O O O O O O O O O O O O Hf O O O O Hf Hf O O Hf O O O Hf Hf Hf O Hf O O Hf O O O O Tm O O O O Zr O O O Zr Zr Tm O Tm O O O O Tm Zr O", "tags": "0110110001000111101101101011110110011101111111001001001110100000110001002121111122221222211212122111112211122121112121212212121212222122211122111111111111111111111111", "positions_angstrom": [[5.265, 9.789, 6.136], [7.397, 5.912, 9.203], [10.2, 6.645, 13.404], [4.364, 3.748, 6.54], [8.456, 5.344, 10.312], [4.296, 0.219, 15.531], [2.082, 4.79, 7.191], [4.171, 7.804, 8.149], [0.012, 1.104, 6.862], [5.149, 9.627, 10.857], [4.382, 6.175, 7.868], [0.307, 8.926, 5.871], [2.952, 1.602, 7.346], [0.58, 9.119, 13.652], [9.618, 9.392, 10.845], [9.134, 0.432, 10.708], [8.599, 2.138, 12.695], [5.263, 8.869, 7.513], [9.803, 3.034, 10.672], [0.722, 9.221, 11.045], [6.665, 4.502, 8.661], [5.247, 7.935, 10.764], [1.807, 2.925, 9.086], [0.81, 10.486, 5.974], [1.649, 8.98, 12.344], [8.231, 9.89, 6.108], [9.576, 5.466, 14.372], [9.673, 8.227, 13.492], [5.839, 0.354, 16.211], [2.839, 10.052, 12.21], [0.596, 0.721, 8.361], [8.689, 1.954, 11.07], [4.428, 9.52, 14.485], [3.448, 6.298, 5.5], [4.139, 8.991, 5.21], [8.934, 8.738, 12.164], [3.867, 0.136, 11.074], [7.319, 2.32, 10.269], [2.056, 1.378, 8.679], [3.427, 3.857, 12.75], [9.24, 8.401, 9.656], [5.084, 7.342, 12.226], [7.643, 0.391, 14.395], [5.747, 3.133, 13.369], [9.9, 4.588, 10.187], [4.438, 1.512, 11.707], [1.498, 8.148, 5.08], [10.365, 4.466, 8.667], [9.523, 2.604, 13.972], [6.758, 9.815, 5.449], [2.825, 8.132, 7.29], [6.171, 3.236, 9.55], [8.307, 6.558, 7.96], [2.994, 7.885, 5.683], [3.96, 7.822, 9.736], [2.945, 0.53, 9.764], [4.708, 3.045, 12.094], [8.932, 0.849, 6.499], [0.528, 5.381, 10.95], [9.318, 9.075, 5.182], [3.603, 5.219, 6.76], [0.397, 2.699, 6.752], [4.455, 2.186, 7.147], [5.073, 0.924, 6.31], [5.242, 3.802, 10.772], [4.339, 2.058, 18.054], [5.297, 2.321, 8.546], [10.45, 8.149, 7.289], [1.056, 3.74, 7.861], [6.439, 7.091, 9.892], [9.045, 8.014, 8.119], [8.076, 9.159, 7.541], [2.642, 5.668, 23.63], [6.208, 9.793, 20.048], [9.637, 5.668, 23.627], [6.052, 3.245, 18.306], [8.084, 7.366, 18.022], [4.357, 5.825, 19.66], [9.656, 1.852, 19.67], [9.681, 8.638, 18.292], [9.63, 2.859, 23.686], [2.636, 0.418, 23.636], [0.888, 1.71, 23.264], [0.892, 0.456, 21.681], [7.858, 0.796, 19.547], [9.644, 9.547, 22.167], [9.642, 0.419, 23.638], [0.887, 3.182, 21.878], [4.389, 6.958, 23.262], [8.582, 8.173, 14.644], [2.812, 7.072, 19.308], [6.139, 8.108, 23.69], [7.962, 5.958, 19.533], [6.135, 0.418, 23.623], [2.586, 8.691, 17.944], [7.897, 0.451, 21.68], [2.64, 4.296, 22.159], [9.578, 4.618, 19.865], [2.583, 1.833, 19.801], [9.704, 7.14, 19.874], [7.694, 9.55, 15.745], [7.607, 4.818, 17.823], [9.634, 4.293, 22.161], [7.875, 5.704, 21.68], [0.882, 6.047, 19.575], [4.345, 0.611, 19.567], [5.124, 5.74, 14.968], [6.132, 4.298, 22.163], [2.642, 2.86, 23.687], [9.616, 9.73, 16.42], [2.639, 8.11, 23.688], [10.748, 1.696, 14.421], [1.049, 4.71, 18.07], [6.077, 1.793, 19.825], [7.894, 8.428, 21.878], [9.611, 9.827, 19.962], [6.134, 5.666, 23.641], [0.935, 2.03, 17.726], [4.377, 0.449, 21.675], [0.77, 7.334, 17.852], [6.14, 9.539, 22.159], [6.132, 2.858, 23.687], [2.642, 4.549, 20.048], [4.39, 8.424, 21.87], [0.942, 9.887, 18.074], [4.384, 1.709, 23.256], [2.668, 3.261, 18.305], [4.386, 3.172, 21.862], [4.387, 4.672, 18.091], [7.888, 6.957, 23.264], [0.892, 8.428, 21.868], [0.894, 5.705, 21.675], [7.882, 3.178, 21.868], [0.883, 0.753, 19.583], [0.892, 6.962, 23.258], [2.641, 9.546, 22.161], [4.393, 5.701, 21.679], [6.25, 8.589, 18.317], [4.447, 9.452, 18.245], [6.004, 7.005, 19.48], [7.885, 1.712, 23.258], [9.644, 8.108, 23.69], [2.586, 5.601, 14.521], [6.186, 4.515, 20.019], [6.296, 7.895, 16.329], [0.822, 0.507, 16.033], [4.255, 1.768, 14.941], [2.314, 7.524, 12.6], [7.758, 2.161, 17.977], [2.947, 7.47, 16.386], [1.737, 5.816, 16.35], [2.897, -0.082, 16.388], [2.611, 9.809, 20.003], [5.929, 3.63, 16.142], [6.598, 2.001, 14.886], [4.068, 3.961, 14.826], [9.587, 3.319, 18.066], [8.486, 2.841, 15.216], [4.08, 7.506, 14.091], [10.132, 4.135, 13.59], [10.331, 5.564, 15.791], [7.99, 5.528, 14.597], [7.762, 9.894, 18.001], [1.733, 5.442, 12.534], [6.768, 5.803, 16.071], [2.688, 3.87, 16.306]]}, "notes_on_the_results": {"known_limit": "Where our DFT code holds a lanthanide's 4f shell in the core, it uses pslibrary's PAW files with an added f projector. That projector was set by agreement with VASP, so a repeat in VASP isn't wholly independent. "}, "run_times": ["melt and quench of 2 cells with the learned potential PET-MAD, 64 runs (166 atoms): 2,627 to 6,850 s each on 4 vCPUs (AMD EPYC, Intel Xeon).", "r²SCAN relaxation in our DFT code, 128 runs (166 atoms): 137 to 1,995 s each on 16 vCPUs (AMD EPYC, Intel Xeon).", "HSE06 single point in our DFT code, 4 runs (166 atoms): 693 to 1,357 s each on 16 vCPUs (AMD EPYC, Intel Xeon)."]}